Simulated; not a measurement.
{"formula": "CaMn2O4", "space_group": "Pbcm", "property": "relaxed structure and ground state", "method": {"name": "r²SCAN", "program": "dft", "in_general": "The crystal is relaxed with density functional theory in a plane-wave PAW code, using r²SCAN, a meta-GGA functional, with spin. DFT starts from a learned potential's guess (PET-MAD or PET-OMat) where that lies near the starting structure, and from the starting structure too where the guess goes far. A few collinear magnetic orders are tried wherever a moment survives, and the relaxation keeps the starting symmetry unless such an order lowers it. All this is at 0 K, for perfectly ordered crystals, without zero-point energy, spin–orbit coupling, a Hubbard U or long-range dispersion forces."}, "values": {"volume_Å3_per_atom": 10.85, "density_g_per_cm3": 4.68, "formation_energy_eV_per_atom": -2.498, "cohesive_energy_eV_per_atom": 5.34, "band_gap_eV": 1.98, "least_direct_gap_eV": 1.98, "magnetic_order": "antiferromagnetic", "net_spin_moment_μB_per_formula_unit": 0.0, "largest_atomic_spin_moment_μB": 3.18}, "structure": {"cell": {"a": 3.163, "b": 9.938, "c": 9.669}, "sites": [["Ca", "4d", 0.1797, 0.1475, 0.25], ["Mn", "8e", 0.3012, 0.6131, 0.5682], ["O", "4c", 0.0885, 0.25, 0], ["O", "4d", 0.3101, 0.8167, 0.25], ["O", "8e", 0.3038, 0.5275, 0.1077]], "relaxed_in": "r²SCAN", "starting_structure": "a measured one from the Crystallography Open Database", "before_relaxation": {"space_group": "Pbcm", "cell": {"a": 3.149, "b": 9.98, "c": 9.66}, "sites": [["Ca", "4d", 0.185, 0.15, 0.25], ["Mn", "8e", 0.292, 0.613, 0.567], ["O", "4c", 0.099, 0.25, 0], ["O", "4d", 0.31, 0.814, 0.25], ["O", "8e", 0.295, 0.5263, 0.1085]]}}, "measured": ["Measured at 280 K: a = 3.149 Å, b = 9.980 Å and c = 9.660 Å (Zouari et al., Journal of Alloys and Compounds, 2003; COD 9012372). The relaxed volume is 0.1% larger. In the measured cell, the relaxed fractional coordinates put every atom within 0.04 Å of its measured place."], "notes_on_the_results": {"notes": ["Relaxed CaMn₂O₄: space group Pbcm, 28 atoms in the primitive cell, 10.85 Å³ per atom, 4.68 g/cm³", "Neighbours: Ca has 8 O at 2.29 to 2.64 Å [1 more O at 3.31 Å]. Mn has 6 O (4 at 1.89 to 1.95 and 2 at 2.40 to 2.45 Å) [MnO₆ octahedron, uneven bonds, angles 81 to 95°]. O1 has 4 Mn (2 at 1.95 and 2 at 2.45 Å, the nearest two 102° apart) and 2 Ca at 2.64 Å. O2 has 2 Mn at 1.89 Å (137° apart) and 2 Ca at 2.29 and 2.33 Å. O3 has 3 Mn (1 at 1.90, 1 at 1.91 and 1 at 2.40 Å, the nearest two 99° apart) and 2 Ca at 2.38 and 2.45 Å. The shortest Mn–Mn distance is 2.89 Å, Ca–Mn 3.15 Å and Ca–Ca 3.16 Å.", "Formation energy: −2.498 eV per atom, from fcc Ca (space group Fm-3m), antiferromagnetic δ-Mn (space group Im-3m, lower in r²SCAN than its usual form) and O₂ molecules.", "Magnetism: antiferromagnetic, with no net moment. Spins are opposed in all of the Mn–Mn pairs at 2.89 Å and in all at 3.02 Å. The pairs that O bridges at over 140° are Mn–O–Mn at 4.38 Å (167°), all parallel. The moments within atomic spheres, whose radii are about 0.4 of each atom's shortest bond and so grow with it, are Mn ±3.18, O3 ±0.03 μB.", "This is the lowest state found from 38 collinear starts. On the structure relaxed from parallel spins, rougher runs with fewer k-points give the states these energies in meV per Mn, by the share of Mn–Mn pairs that are opposed: this order (all at 2.90 Å, all at 3.08 Å, all at 3.50 Å and none at 4.41 Å), −56; all at 2.90 Å, none at 3.08 Å, all at 3.50 Å and none at 4.41 Å, −45; all at 2.90 Å, all at 3.08 Å, none at 3.50 Å and none at 4.41 Å, −42; none at 2.90 Å, all at 3.08 Å, all at 3.50 Å and none at 4.41 Å, −38; all at 2.90 Å, none at 3.08 Å, all at 3.50 Å and all at 4.41 Å, −29; parallel, 0. With each relaxed and with the full k-points, this state lies 61 meV per Mn below parallel spins. The list leaves out further states, from −30 up.", "Band gap (r²SCAN): 1.98 eV, direct. That is in the zone of the magnetic cell, which is twice as large as the crystal's primitive cell and folds its bands."]}, "run_times": {"this_calculation": ["The learned potential PET-OMat, first guess at the structure, which DFT may not use (28 atoms): 10 s on 4 vCPUs (AMD EPYC).", "r²SCAN single point, 40 runs (spin-polarised): from 10 s (28 atoms, 24 k-points, light settings) to 2.4 min (28 atoms, 144 k-points) on 4 vCPUs, summing to 21 min.", "r²SCAN single point, 2 runs (spin-polarised, light settings): 8 s (28 atoms, 24 k-points) and 9 s (56 atoms, 12 k-points) on 16 vCPUs (AMD EPYC).", "r²SCAN relaxation (28 atoms, 32 k-points, spin-polarised, 6 steps): 19 s on 16 vCPUs (AMD EPYC).", "r²SCAN relaxation, 3 runs (spin-polarised): from 31 s (28 atoms, 32 k-points, 6 steps) to 4.8 min (56 atoms, 16 k-points, 6 steps) on 4 vCPUs, summing to 6.9 min.", "r²SCAN single point with band energies (56 atoms, 72 k-points, bands at 54 k-points, spin-polarised): 72 s on 16 vCPUs (AMD EPYC).", "r²SCAN single point with band energies (56 atoms, 72 k-points, bands at 4 k-points, spin-polarised): 3.7 min on 4 vCPUs (Intel Xeon Platinum 8259CL).", "Together these used 2.6 vCPU-hours."]}}